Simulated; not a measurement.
{"formula": "RbBiZn2Br8", "space_group": "R-3", "property": "orbital make-up of the electronic states", "method": {"name": "r²SCAN+rVV10, with Löwdin's projections of the states", "program": "our DFT code", "known_error": "In our tests on 61 crystals, our DFT code and VASP agreed within 0.05 eV on a centre and 1 point on a share nine times in ten, but another choice of orbitals often changes a share by 10 to 60% of itself, and typically moves a centre by 0.1 eV, or by 0.3 for an early metal's d and 0.7 for a metal's p."}, "notes": ["Our DFT code projects the states on free atoms' orbitals, made orthogonal by Löwdin's method, and our own script averages over energy, so counts and shares are approximate.", "A shell's centre is the mean energy of the middle 80% of its filled states, over all its element's atoms, and its marks are the means around their 10% and 90% points. Its count includes its share of the bonds, so a formally empty shell has one too.", "In our tests against measurement (in arXiv:1505.05245 and arXiv:2007.11150), r²SCAN put the d states of Zn and Cd 1.6 to 3.2 eV too high.", "Energies are from the valence-band top, and states are counted down to −17 eV. A shell may have gaps between its marks, so its centre is a mean and needn't be a level. Weight in a distant band can pull a mark far out, and the centre too.", "The shares of the highest filled and the lowest empty state are means over any states that are degenerate with them. Those within 0.3 eV can differ, since a flatter band nearby can outweigh that state.", "The rest of the states lies in shells that aren't named, such as most elements' outer s, or in no orbital, as between the atoms. Most metals' empty p shells aren't projected on, so their neighbours' counts and shares take in part of that weight.", "These states are calculated without spin–orbit coupling, which would split Bi 6p, Br 4p and Rb 4p.", "The remaining notes are on the crystal's structure and ground state.", "Without spin–orbit coupling, the gap in r²SCAN+rVV10 of a compound of Pb, Bi or Po can be far wider than the real one, as it is in PbTe and Bi₂Te₃.", "With spin–orbit coupling a gap in r²SCAN+rVV10 is usually too narrow, so it needn't be nearer the real one than the gap without."], "values": {"filled_shells": {"Rb 4p": {"electrons_per_atom": 6.0, "centre_eV": -9.63, "lower_mark_eV": -9.7, "upper_mark_eV": -9.6}, "Bi 6s": {"electrons_per_atom": 2.0, "centre_eV": -9.93, "lower_mark_eV": -13.0, "upper_mark_eV": -3.3}, "Bi 6p": {"electrons_per_atom": 2.0, "centre_eV": null, "lower_mark_eV": null, "upper_mark_eV": -2.3}, "Zn 3d": {"electrons_per_atom": 10.0, "centre_eV": -5.84, "lower_mark_eV": -6.0, "upper_mark_eV": -5.2}, "Br 4p": {"electrons_per_atom": 5.5, "centre_eV": -1.78, "lower_mark_eV": -4.0, "upper_mark_eV": -0.5}}, "shares_within_0.3_eV_of_the_valence_band_top_percent": {"Br 4p": 97, "Zn 3d": 1, "the rest": 1}, "shares_within_0.3_eV_of_the_conduction_band_bottom_percent": {"Bi 6p": 56, "Br 4p": 26, "the rest": 18}, "shares_of_the_highest_filled_state_percent": {"Br 4p": 98, "Zn 3d": 1, "the rest": 1}, "shares_of_the_lowest_empty_state_percent": {"Bi 6p": 52, "Br 4p": 22, "the rest": 26}}, "structure": {"cell": {"a": 6.731, "c": 28.974}, "sites": [["Rb", "3a", 0, 0, 0], ["Bi", "3b", 0, 0, 0.5], ["Zn", "6c", 0, 0, 0.2533], ["Br", "6c", 0, 0, 0.3334], ["Br", "18f", 0.0058, 0.3162, 0.8906]], "relaxed_in": "r²SCAN+rVV10", "starting_structure": "a calculated one from the Alexandria database"}, "ground_state": {"method": "r²SCAN+rVV10", "program": "our DFT code", "energy_above_hull_meV_per_atom": 33, "magnetic_order": "none"}, "notes_on_the_results": {"notes": ["Part of Bi 6p lies far down, among the s bands, which pull its lower mark down to −13.3 eV, and can pull its centre too, which comes out at −4.53 eV, so neither is given as a value.", "The highest energy at which Rb 4p holds most of the states is −9.59 eV, and the next band begins 3.60 eV above that."]}, "run_times": {"this_property": ["Our DFT code, r²SCAN+rVV10 single point with density of states (12 atoms, 5×5×5 k-mesh, 10×10×10 k-mesh for the density of states): 42 s on 16 vCPUs (Intel Xeon)."]}}